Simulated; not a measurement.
{"formula": "HfZn2Ge2", "space_group": "Cmcm", "property": "band gap", "method": {"name": "HSE06, without phonons or spin–orbit coupling", "program": "dft", "known_error": "In our tests HSE06 closed several narrow gaps, of up to 0.3 eV, and an optical one of 0.75 eV. A zero can also be false where the real crystal has a lower symmetry."}, "values": {"band_gap_eV": 0.0}, "structure": {"cell": {"a": 3.787, "b": 22.762, "c": 3.785}, "sites": [["Hf", "4c", 0, 0.1557, 0.25], ["Zn", "4c", 0, 0.5432, 0.25], ["Zn", "4c", 0, 0.9579, 0.25], ["Ge", "4c", 0, 0.3766, 0.25], ["Ge", "4c", 0, 0.7501, 0.25]], "relaxed_in": "r²SCAN", "starting_structure": "a calculated one from the Alexandria database"}, "ground_state": {"method": "r²SCAN", "program": "dft", "energy_above_hull_meV_per_atom": 27, "band_gap_eV": 0.0, "band_gap_with_spin_orbit_eV": 0.0, "magnetic_order": "none"}, "run_times": {"this_property": ["HSE06 single point with band energies (10 atoms, 100 k-points, bands at 13 k-points): 28 s on 16 vCPUs (AMD EPYC)."]}}